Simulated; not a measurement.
{"formula": "SrMgP3O2N5", "space_group": "P2_1/c", "property": "Bader charges", "method": {"name": "r²SCAN, with Bader's analysis of the density", "program": "our DFT code", "known_error": "In our tests on over 100 crystals, our DFT code's and VASP's mean charges of an element differed by 0.01 e in the median, and by about 0.3 e at most, in perchlorates, where our DFT code's match a calculation with all the electrons."}, "notes": ["A Bader charge is not an oxidation state: in a salt it's usually smaller, and in an alloy it also counts how the atoms share the space.", "Our own script averages the atoms' charges, and gives any maximum of the density on a bond between two like atoms of a non-metal or metalloid to those atoms.", "The remaining notes are on the crystal's structure and ground state.", "The gap in r²SCAN is typically 20 to 30% too narrow, by our tests."], "values": {"mean_charges_e": {"Sr": 1.67, "Mg": 1.75, "P": 3.69, "O": -1.63, "N": -2.25}, "mean_basin_volumes_Å3": {"Sr": 17.7, "Mg": 4.9, "P": 3.2, "O": 15.1, "N": 15.7}}, "structure": {"cell": {"a": 6.942, "b": 6.622, "c": 13.954, "beta": 118.42}, "sites": [["Sr", "4e", 0.0188, 0.2457, 0.3935], ["Mg", "4e", 0.4797, 0.0065, 0.115], ["P", "4e", 0.2242, 0.2406, 0.7102], ["P", "4e", 0.2408, 0.7245, 0.9116], ["P", "4e", 0.4366, 0.5172, 0.1195], ["O", "4e", 0.2125, 0.0917, 0.1298], ["O", "4e", 0.2788, 0.55, 0.4502], ["N", "4e", 0.0142, 0.6997, 0.7992], ["N", "4e", 0.2295, 0.5822, 0.0029], ["N", "4e", 0.3243, 0.0239, 0.6971], ["N", "4e", 0.3911, 0.2046, 0.3381], ["N", "4e", 0.4478, 0.6889, 0.8898]], "relaxed_in": "r²SCAN", "starting_structure": "a calculated one from the Materials Project"}, "ground_state": {"method": "r²SCAN", "program": "our DFT code", "energy_above_hull_meV_per_atom": 0, "magnetic_order": "none"}, "run_times": {"this_property": ["Our DFT code, r²SCAN single point with Bader charges (48 atoms, 64 k-points): 41 s on 16 vCPUs (AMD EPYC)."]}}